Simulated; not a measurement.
{"formula": "Ag4InBi", "space_group": "F-43m", "property": "plasma frequency and Fermi velocity", "method": {"name": "r²SCAN", "program": "The DFT code and BoltzTraP2 26.3.1", "known_error": "In our tests on 28 metals, its plasma frequencies missed the measured ones by 13% in the median and were mostly too high, most of all in the magnets Fe and FeSn, at 1.7 and 2.6 times the measured."}, "notes": ["BoltzTraP2 interpolated the bands from 969 irreducible k-points. The sums over the Fermi surface are at 300 K, without spin–orbit coupling. The plasma frequency is Drude's, unscreened. All electrons are taken to have one mean free path λ, which isn't calculated. Correlations that make electrons heavier are left out."], "structure": {"cell": {"a": 7.941}, "sites": [["Ag", "16e", 0.6252, 0.6252, 0.6252], ["In", "4a", 0, 0, 0], ["Bi", "4c", 0.25, 0.25, 0.25]], "relaxed_in": "r²SCAN", "starting_structure": "a calculated one from the Alexandria database"}, "values": {"plasma_frequency_eV": 5.72, "rms_fermi_velocity_1e5_m_per_s": 9.19, "resistivity_times_mean_free_path_1e-16_ohm_m2": 15.5}, "ground_state": {"method": "r²SCAN", "program": "dft", "energy_above_hull_meV_per_atom": 95, "magnetic_order": "none"}, "notes_on_the_results": {"notes": ["On their own k-mesh, these sums have 0.31 states per eV and atom at the Fermi level."]}, "run_times": {"this_property": ["r²SCAN single point with band energies, 3 runs (6 atoms, 7×7×7 k-mesh): from 9 s (bands at 35 k-points) to 25 s (bands at 165 k-points) on 4 vCPUs, summing to 46 s.", "r²SCAN single point with band energies, 6 runs (6 atoms, 7×7×7 k-mesh): from 10 s (bands at 364 k-points) to 40 s (bands at 320 k-points) on 16 vCPUs, summing to 1.9 min.", "BoltzTraP2, band interpolation and Boltzmann transport, 5 runs (6 atoms): from 8 s (3 bands, 35 irreducible k-points) to 18 s (4 bands, 969 irreducible k-points) on 4 vCPUs (Intel Xeon), summing to 56 s.", "Together these used 37 vCPU-minutes."]}}